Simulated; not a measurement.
{"reaction": "[La(H₂O)₉]³⁺ + C₂H₄NO₂⁻ ⇌ [La(C₂H₄NO₂)(H₂O)₈]²⁺ + H₂O", "what": "Binding of C₂H₄NO₂⁻, to give La(III) with 1 × glycinate, at a net charge of +2", "ligand": {"name": "glycinate", "as_a_neutral_molecule": "C₂H₅NO₂", "SMILES_without_its_movable_protons,_and_with_its_donors_numbered": "[NH2:1]CC([O-:2])=[O:3]"}, "about": "An equilibrium in water at 25 °C and infinite dilution, of the sort that decides what wet etches, cleans and polishes dissolve and keep in solution. A complex here has one central atom, and is given in its lowest form found, with whatever number of bound waters that has. Ions and ligands are crossed to fill series, so many of these species would really precipitate, polymerise or react further, or form too slowly to be seen, and none of that is considered.", "series": ["Binding of C₂H₄NO₂⁻, to give M(III) with 1 × glycinate, at a net charge of +2", "Binding of L, with a charge of −1, to give La(III) with 1 × L, at a net charge of +2", "Binding of C₂H₄NO₂⁻, to give La(III) with n × glycinate, at a net charge of +3 − n"], "method": {"solvent": "There are two models of the water, both inside a continuum. The fuller one gives each solute 12 explicit outer waters, beyond any that are bound to its centre. The other has no outer waters. The continuum has no hydrogen bonds, and hydrates small or highly charged ions too weakly, so without outer waters a reaction that neutralises charge is often too favourable by many powers of ten.", "structures": "The learned potential OrbMol-v2, with a cheap continuum and corrections from DFT, searched the number of bound waters, the donors, the protons' places, the shape and the conformation. The lowest forms were then relaxed in B3LYP-D4 by PySCF, in C-PCM water with SMD's radii, with def2-SVP on H to F, def2-TZVP on heavier atoms (less the main groups' f functions), and diffuse functions on N, chalcogens and halogens. They were ranked by their free energy in ωB97M-V, the main method, less 8 kJ/mol for each bound water, which is our estimate of its gain from outer waters. The lowest was given outer waters, as were any close second and any likely form with one or two more bound waters, which may last only among outer ones. The lowest of those was then taken, by that method and the potential's vibrations, or by DFT's own where those were in doubt. It's used in every method. The model with no outer waters uses the form from which that cluster was begun, which needn't be its own lowest. Except under its clusters, a species is described below as it is with no outer waters.", "outer_waters": "The learned potential searched about 250 arrangements of the outer waters on that form, and B3LYP-D4 relaxed the whole of the likeliest cluster in which the solute keeps its protons and ligands. Its vibrations are from one-sided differences of DFT's forces, less the potential's estimate of their anharmonic error. A solute X has the chemical potential of X(H₂O)₁₂, less that of (H₂O)₁₂ at a twelfth of the liquid's concentration. One minimum so stands for the liquid's many arrangements. Bound waters may come off as it relaxes, which leaves more than 12 outer ones, and those further ones are subtracted at water's own chemical potential. The solute's conformation isn't searched again among the waters, so it may keep an inner hydrogen bond that they would really open. A free ligand, or an ion with only water's ligands, usually has the mean of two or three independent searches. Any CCSD(T) value with outer waters is ωB97M-V's, plus what CCSD(T) changes in the reaction without them, in which each proton is for this counted as H₃O⁺ less H₂O. There is none if a species has another form among the waters.", "free_energies": "All methods share the terms for nuclear motion: a rigid rotor with B3LYP-D4's unscaled harmonic vibrations, from differences of its forces, with Grimme's free-rotor entropy for modes under about 100 cm⁻¹. Small imaginary wavenumbers, which waters' nearly free turns often give, count as real. The terms include the spin's multiplicity and the symmetry number, which for a complex and its clusters is that of its donors on the nearest ideal polyhedron, halved if it's chiral and its ligand isn't. A linear complex has the whole molecule's, if that is larger. Other forms, conformers and orbital degeneracy aren't counted. Solutes are at 1 mol/L, and water is the pure liquid.", "stand_ins": "So it searched again, with a closed-shell element standing in for the centre, for the forms and outer waters of [La(H₂O)₉]³⁺, and for the forms and outer waters of [La(C₂H₄NO₂)(H₂O)₈]²⁺. DFT relaxed both results with the real element, and the second was taken if it was clearly lower or a new form.", "energies": "Final energies are single points by PySCF, in the def2-TZVPD basis with density fitting, in SMD's continuum of water at 25 °C, with SMD18's radii for Br and I and at least 2 Å for each metal. Elements past Kr have def2's scalar-relativistic core potentials, and there is no other relativity, no spin–orbit coupling and no counterpoise correction. The second continuum is C-PCM, with 1.2 times the van der Waals radii (1.32 Å for H, and at least 2.4 Å for metals) and no surface tensions. The values in a vacuum are on the same structures. There most ions with two or more negative charges don't bind their last electrons, which only the basis holds in.", "water": "With outer waters, a water molecule's chemical potential is the step from (H₂O)₁₂ to (H₂O)₁₃, by the means of about 16 searches of each. Without them, it's that of one molecule in the continuum, at 55.34 mol/L.", "properties": "Charges, spins and Wiberg's bond orders are of ωB97M-V's orbitals in SMD, in intrinsic atomic orbitals that are built on the free atoms' Hartree–Fock orbitals. The frontier levels are that calculation's too, where the lowest empty one is often a diffuse state, and the dipole is about the centre of mass.", "tests": "Of 464 species that were searched again with twice the starts, 13 came out over 14 kJ/mol lower with outer waters, which is 2.5 powers of ten in a constant, and 13 as much higher. The largest fall was 25 kJ/mol. Of 925 searches of outer waters on ions that had several, 1 ended over 25 kJ/mol above their middle one, or the lower of two. Such a stray is left out, but wouldn't be noticed in a complex with a ligand, which nearly always has only one. In 189 reactions with no outer waters, ωB97M-V/def2-QZVPPD was 2.9 kJ/mol from the main method on average (4.2% of their free energies' mean size). In 189 reactions with no outer waters, ωB97M-V by Psi4 was 0.9 kJ/mol from the main method on average (1.3% of their free energies' mean size).", "runs": "The runs below include those on rival forms, whose warnings needn't apply to the forms that are used."}, "results": [{"model": "with 12 outer waters", "equation": "[La(H₂O)₉]³⁺ + C₂H₄NO₂⁻ ⇌ [La(C₂H₄NO₂)(H₂O)₈]²⁺ + H₂O", "known_error": "Against 553 binding constants that were measured, or follow from measured constants, ωB97M-V's values with 12 outer waters were 2.5 powers of ten off on average (50% of their mean size), with a mean error of +1.8. The other methods' average misses were: PBE0-D3(BJ) 3.3, r²SCAN-D4 2.9, CCSD(T) 2.5 (on 131). Between like-charged cases that differ only in the ion or the ligand, the 2741 changes were off by 67% of their measured mean size, and 92% of the 1754 of a power of ten or more had the right sign. Within one oxidation state, the 2708 changes were off by 67% of their measured mean size, and 92% of the 1736 of a power of ten or more had the right sign. The check of ωB97M-V, whose marks were 2 powers of ten, 50% and 85%, was missed. For the 172 with a ligand that we class, like this one, as binding by two donors, the mean error was +2.3, with a standard deviation of 1.8. For the 51 with this case's charges, the mean error was +0.3, with a standard deviation of 2.1. For the 10 with this ion, the mean error was +0.7, with a standard deviation of 3.6. For the 20 with this ligand, the mean error was +0.5, with a standard deviation of 1.9.", "scatter": "Independent searches of one solute's outer waters scatter by about 6 kJ/mol, which here is a standard deviation of about 1.4 in the value.", "log₁₀ K of binding": {"ωB97M-V": 2.5, "PBE0-D3(BJ)": 3.0, "r²SCAN-D4": 2.7}, "agreement": "The 3 methods agree in sign, and span 0.5, or 20% of ωB97M-V's value. They share the structures and the model of the water, whose errors aren't in that spread."}, {"model": "with no outer waters", "equation": "[La(H₂O)₉]³⁺ + C₂H₄NO₂⁻ ⇌ [La(C₂H₄NO₂)(H₂O)₈]²⁺ + H₂O", "known_error": "Against 553 binding constants that were measured, or follow from measured constants, ωB97M-V's values with no outer waters were 9.3 powers of ten off on average (185% of their mean size), with a mean error of +9.3. The other methods' average misses were: PBE0-D3(BJ) 10.0, r²SCAN-D4 10.1, LC-ωPBE-D3(BJ) 10.4, CCSD(T) 9.1 (on 188). Between like-charged cases that differ only in the ion or the ligand, the 2741 changes were off by 121% of their measured mean size, and 93% of the 1754 of a power of ten or more had the right sign. Within one oxidation state, the 2708 changes were off by 120% of their measured mean size, and 93% of the 1736 of a power of ten or more had the right sign. The check of ωB97M-V, whose marks were 2 powers of ten, 50% and 85%, was missed. For the 172 with a ligand that we class, like this one, as binding by two donors, the mean error was +9.8, with a standard deviation of 4.6. For the 51 with this case's charges, the mean error was +10.5, with a standard deviation of 5.4. For the 10 with this ion, the mean error was +6.9, with a standard deviation of 5.5. For the 20 with this ligand, the mean error was +7.0, with a standard deviation of 3.0.", "log₁₀ K of binding": {"ωB97M-V": 5.2, "PBE0-D3(BJ)": 6.4, "r²SCAN-D4": 6.5, "LC-ωPBE-D3(BJ)": 5.3}, "agreement": "The 4 methods agree in sign, and span 1.3, or 25% of ωB97M-V's value. They share the structures and the model of the water, whose errors aren't in that spread.", "in_another_continuum": {"ωB97M-V in C-PCM": 12.6}}], "free_energy's_parts_kJ_per_mol": {"ωB97M-V energy in a vacuum": -1254.7, "ωB97M-V SMD solvation": 1182.3, "B3LYP-D4 nuclear motion, with spin and symmetry": 42.8, "total with no outer waters": -29.7, "ωB97M-V change to the model with outer waters": 15.4, "total with 12 outer waters": -14.3}, "species": [{"species": "[La(H₂O)₉]³⁺", "spin": "singlet", "coordination_number": 9, "shape": "tricapped trigonal prismatic", "bonds_to_the_centre": [{"donor": "H₂O", "B3LYP-D4_lengths_Å": [2.641, 2.646, 2.65, 2.651, 2.655, 2.655, 2.656, 2.662, 2.664], "ωB97M-V_bond_orders": [0.26, 0.25, 0.25, 0.25, 0.25, 0.25, 0.24, 0.24, 0.24]}], "ωB97M-V_charges_e": {"La": 1.75, "H₂O, on average": 0.14}, "most_positive_proton": {"on": "O", "ωB97M-V_charge_e": 0.426, "B3LYP-D4_bond_length_Å": 0.97}, "ωB97M-V_levels_eV": {"highest filled": -12.187, "lowest empty": 0.184}, "ωB97M-V_dipole_D": 1.79, "ωB97M-V_SMD_solvation_energy_kJ_per_mol": -1807.2, "B3LYP-D4_zero_point_energy_kJ_per_mol": 554.2, "symmetry_number": 6, "searched": {"relaxations by the learned potential": 528, "constitutions ranked by DFT": 21, "forms that DFT began to relax": 13}, "other_forms": [{"form": "[La(H₂O)₈]³⁺", "spin": "singlet", "shape": "square antiprismatic", "donors": {"H₂O": 8}, "free_energy_above_it_with_no_outer_waters_kJ_per_mol": {"ωB97M-V": 7.3, "PBE0-D3(BJ)": 3.0, "r²SCAN-D4": 10.3, "LC-ωPBE-D3(BJ)": 1.9}}, {"form": "[La(H₂O)₁₀]³⁺", "spin": "singlet", "shape": "bicapped square antiprismatic", "donors": {"H₂O": 10}, "free_energy_above_it_with_no_outer_waters_kJ_per_mol": {"ωB97M-V": 26.3, "PBE0-D3(BJ)": 30.6, "r²SCAN-D4": 25.0, "LC-ωPBE-D3(BJ)": 33.5}}], "forms_compared_with_outer_waters": {"about": "Each is from its own search, and as DFT left it. Their free energies are by ωB97M-V and the learned potential's vibrations, and are unsure by about 10 kJ/mol. ", "forms": [{"form": "[La(H₂O)₉]³⁺", "spin": "singlet", "shape": "capped square antiprismatic", "donors": {"H₂O": 9}, "free_energy_kJ_per_mol": 0}, {"form": "[La(H₂O)₈]³⁺", "spin": "singlet", "shape": "dodecahedral", "donors": {"H₂O": 8}, "free_energy_kJ_per_mol": 6}]}, "its_clusters_with_outer_waters": [{"hydrogen_bonds_given_to_the_outer_waters": 17, "hydrogen_bonds_taken_from_them": 7, "ωB97M-V_charge_on_them_e": 0.63, "B3LYP-D4_bonds_to_the_centre_Å": {"H₂O": [2.608, 2.65, 2.668, 2.682, 2.689, 2.706, 2.726, 2.734, 2.77]}, "ωB97M-V_chemical_potential_less_that_with_no_outer_waters_kJ_per_mol": 7.0}, {"hydrogen_bonds_given_to_the_outer_waters": 17, "hydrogen_bonds_taken_from_them": 4, "ωB97M-V_charge_on_them_e": 0.75, "B3LYP-D4_bonds_to_the_centre_Å": {"H₂O": [2.608, 2.616, 2.645, 2.663, 2.668, 2.675, 2.704, 2.715, 2.719]}, "ωB97M-V_chemical_potential_less_that_with_no_outer_waters_kJ_per_mol": -7.0}]}, {"species": "C₂H₄NO₂⁻", "spin": "singlet", "most_positive_proton": {"on": "N", "ωB97M-V_charge_e": 0.298, "B3LYP-D4_bond_length_Å": 1.021}, "ωB97M-V_most_negative_donor's_charge_e": -0.8, "ωB97M-V_levels_eV": {"highest filled": -9.152, "lowest empty": 1.204}, "ωB97M-V_dipole_D": 8.14, "ωB97M-V_SMD_solvation_energy_kJ_per_mol": -314.9, "B3LYP-D4_zero_point_energy_kJ_per_mol": 174.2, "symmetry_number": 1, "searched": {"relaxations by the learned potential": 132, "constitutions ranked by DFT": 1, "forms that DFT began to relax": 1}, "its_clusters_with_outer_waters": [{"hydrogen_bonds_given_to_the_outer_waters": 0, "hydrogen_bonds_taken_from_them": 6, "ωB97M-V_charge_on_them_e": -0.44, "ωB97M-V_chemical_potential_less_that_with_no_outer_waters_kJ_per_mol": -21.5}, {"hydrogen_bonds_given_to_the_outer_waters": 0, "hydrogen_bonds_taken_from_them": 6, "ωB97M-V_charge_on_them_e": -0.46, "ωB97M-V_chemical_potential_less_that_with_no_outer_waters_kJ_per_mol": -17.7}, {"hydrogen_bonds_given_to_the_outer_waters": 0, "hydrogen_bonds_taken_from_them": 5, "ωB97M-V_charge_on_them_e": -0.42, "ωB97M-V_chemical_potential_less_that_with_no_outer_waters_kJ_per_mol": -10.9}]}, {"species": "[La(C₂H₄NO₂)(H₂O)₈]²⁺", "spin": "singlet", "coordination_number": 9, "shape": "tricapped trigonal prismatic", "bonds_to_the_centre": [{"donor": "carboxyl O of C₂H₄NO₂", "B3LYP-D4_lengths_Å": [2.643], "ωB97M-V_bond_orders": [0.26]}, {"donor": "H₂O", "B3LYP-D4_lengths_Å": [2.599, 2.641, 2.65, 2.653, 2.655, 2.665, 2.676, 2.709], "ωB97M-V_bond_orders": [0.29, 0.26, 0.25, 0.25, 0.25, 0.24, 0.23, 0.22]}], "ωB97M-V_charges_e": {"La": 1.71, "C₂H₄NO₂": -0.58, "H₂O, on average": 0.11}, "most_positive_proton": {"on": "O", "ωB97M-V_charge_e": 0.426, "B3LYP-D4_bond_length_Å": 0.97}, "ωB97M-V_levels_eV": {"highest filled": -9.86, "lowest empty": 0.309}, "ωB97M-V_dipole_D": 10.57, "ωB97M-V_SMD_solvation_energy_kJ_per_mol": -909.1, "B3LYP-D4_zero_point_energy_kJ_per_mol": 680.8, "symmetry_number": 2, "searched": {"relaxations by the learned potential": 704, "constitutions ranked by DFT": 128, "forms that DFT began to relax": 23}, "other_forms": [{"form": "[La(C₂H₄NO₂)(H₂O)₇]²⁺", "spin": "singlet", "shape": "dodecahedral", "donors": {"carboxyl O of C₂H₄NO₂": 1, "H₂O": 7}, "free_energy_above_it_with_no_outer_waters_kJ_per_mol": {"ωB97M-V": -7.5, "PBE0-D3(BJ)": -11.1, "r²SCAN-D4": -5.0, "LC-ωPBE-D3(BJ)": -13.5}}, {"form": "[La(C₂H₄NO₂)(H₂O)₆]²⁺", "spin": "singlet", "shape": "dodecahedral", "donors": {"amine N of C₂H₄NO₂": 1, "carboxyl O of C₂H₄NO₂": 1, "H₂O": 6}, "free_energy_above_it_with_no_outer_waters_kJ_per_mol": {"ωB97M-V": -8.8, "PBE0-D3(BJ)": -10.4, "r²SCAN-D4": 1.8, "LC-ωPBE-D3(BJ)": -19.4}}], "B3LYP-D4_harmonic_wavenumbers_cm⁻¹": "18 42 50 61 65 67 76 80 81 84 90 94 98 102 103 109 112 120 123 138 152 152 189 192 197 208 214 221 224 237 243 248 250 256 257 274 277 282 288 291 325 352 356 376 380 380 384 396 465 503 546 572 604 644 696 798 900 917 1006 1042 1086 1165 1297 1366 1414 1462 1551 1560 1562 1566 1568 1571 1584 1588 1595 1632 2724 3015 3114 3342 3493 3567 3643 3686 3755 3760 3760 3761 3812 3815 3818 3819 3835 3839 3840 3840", "B3LYP-D4_atoms_Å": "La 0.000 0.000 0.000; N 0.431 2.002 -3.857; C 1.130 0.803 -4.326; C 1.551 -0.111 -3.178; O 1.658 0.403 -2.018; O 1.761 -1.324 -3.427; H 1.082 2.642 -3.398; H 0.042 2.509 -4.654; H 0.461 0.232 -4.986; H 2.042 1.028 -4.912; O -2.364 -1.178 -0.249; O 1.008 2.464 -0.271; O 0.770 0.836 2.410; O -0.245 -1.908 1.823; O -1.271 1.026 -2.021; O -1.857 1.545 1.103; O 2.629 -0.523 0.393; O 0.492 -2.300 -1.200; H -2.431 -2.087 0.083; H -2.713 -1.210 -1.154; H 1.526 2.262 -1.073; H 1.661 2.720 0.399; H 1.734 0.900 2.500; H 0.430 1.701 2.690; H 0.124 -2.772 1.581; H 0.206 -1.660 2.647; H -2.015 1.619 -1.840; H -0.692 1.484 -2.726; H -1.724 2.502 1.022; H -2.757 1.384 0.779; H 2.854 -1.447 0.584; H 2.812 -0.403 -0.559; H -0.292 -2.790 -1.492; H 1.009 -2.108 -2.024", "forms_compared_with_outer_waters": {"about": "Each is from its own search, and as DFT left it. Their free energies are by ωB97M-V and the learned potential's vibrations, and are unsure by about 10 kJ/mol. ", "forms": [{"form": "[La(C₂H₄NO₂)(H₂O)₈]²⁺", "spin": "singlet", "shape": "tricapped trigonal prismatic", "donors": {"carboxyl O of C₂H₄NO₂": 1, "H₂O": 8}, "free_energy_kJ_per_mol": 0}, {"form": "[La(C₂H₄NO₂)(H₂O)₇]²⁺", "spin": "singlet", "shape": "dodecahedral", "donors": {"carboxyl O of C₂H₄NO₂": 1, "H₂O": 7}, "free_energy_kJ_per_mol": 4}]}, "its_clusters_with_outer_waters": [{"hydrogen_bonds_given_to_the_outer_waters": 14, "hydrogen_bonds_taken_from_them": 6, "ωB97M-V_charge_on_them_e": 0.42, "B3LYP-D4_bonds_to_the_centre_Å": {"carboxyl O of C₂H₄NO₂": [2.526], "H₂O": [2.635, 2.663, 2.695, 2.696, 2.7, 2.721, 2.722, 2.723]}, "ωB97M-V_chemical_potential_less_that_with_no_outer_waters_kJ_per_mol": -10.4}], "the_first_cluster's_B3LYP-D4_atoms_Å": "La 0.000 0.000 0.000; N 1.215 2.216 -3.537; C 1.754 0.974 -4.087; C 1.882 -0.108 -3.023; O 1.745 0.217 -1.814; O 2.128 -1.289 -3.408; H 1.893 2.645 -2.902; H 1.038 2.885 -4.288; H 1.080 0.596 -4.872; H 2.751 1.088 -4.554; O -2.376 -1.270 0.064; O 1.148 2.408 0.414; O -0.044 0.154 2.691; O 0.144 -2.325 1.407; O -0.884 1.407 -2.045; O -2.040 1.626 0.775; O 2.492 -0.287 1.060; O 0.156 -2.157 -1.554; H -2.596 -1.585 0.978; H -3.081 -0.624 -0.171; H 1.920 2.561 -0.190; H 1.543 2.361 1.313; H 0.632 0.779 3.021; H -0.902 0.417 3.087; H 1.027 -2.710 1.217; H 0.223 -1.909 2.282; H -1.464 2.193 -1.921; H -0.117 1.752 -2.620; H -1.782 2.574 0.732; H -2.790 1.504 0.151; H 2.645 -1.253 1.158; H 3.218 0.007 0.461; H -0.684 -2.455 -1.966; H 0.811 -2.062 -2.275; O 2.233 1.696 2.875; H 2.940 1.986 3.470; H 2.574 0.915 2.377; O 2.757 -3.031 0.765; H 3.360 -3.605 1.260; H 3.182 -2.872 -0.115; O -4.028 0.722 -0.902; H -3.781 0.498 -1.836; H -4.995 0.747 -0.863; O -2.450 -2.633 -2.274; H -2.576 -2.324 -1.343; H -2.928 -3.471 -2.356; O -0.927 4.127 0.476; H -0.846 4.812 1.156; H -0.064 3.638 0.456; O -3.010 -1.937 2.629; H -2.271 -2.413 3.038; H -2.943 -1.017 2.977; O 3.346 2.737 -1.178; H 3.822 1.882 -1.071; H 3.958 3.411 -0.848; O 3.894 -2.255 -1.607; H 4.527 -2.833 -2.059; H 3.217 -2.003 -2.291; O 4.586 0.262 -0.678; H 5.463 0.255 -0.265; H 4.472 -0.631 -1.084; O -2.680 0.727 3.236; H -2.599 1.180 2.358; H -3.119 1.345 3.837; O -2.374 3.747 -1.818; H -2.116 4.332 -2.546; H -1.876 4.076 -1.036; O -2.900 -0.027 -3.273; H -2.774 -0.977 -3.066; H -2.082 0.414 -2.942"}], "run_times": ["a search by a learned potential (OrbMol-v2, with a cheap continuum), with single points by B3LYP-D4 in C-PCM water in PySCF, 3 runs (3 to 31 atoms): 18 to 610 s each on 8 vCPUs (AMD EPYC).", "relaxation of the likeliest forms by B3LYP-D4 in C-PCM water, in PySCF, 5 runs (25 to 31 atoms): 251 to 1,680 s each on 8 vCPUs (AMD EPYC, Intel Xeon).", "a search by a learned potential (OrbMol-v2, with a cheap continuum), with single points and forces by B3LYP-D4 in C-PCM water in PySCF, 3 runs (31 to 37 atoms): 472 to 1,880 s each on 8 vCPUs (AMD EPYC, Intel Xeon).", "a search by a learned potential (OrbMol-v2, with a cheap continuum and a closed-shell stand-in for the centre), with single points by B3LYP-D4 in C-PCM water in PySCF (28 atoms): 480 s on 8 vCPUs (AMD EPYC).", "a search by a learned potential (OrbMol-v2, with a cheap continuum and a closed-shell stand-in for the centre), with single points and forces by B3LYP-D4 in C-PCM water in PySCF, 3 runs (31 to 37 atoms): 455 to 2,154 s each on 8 vCPUs (AMD EPYC, Intel Xeon).", "relaxation of the likeliest forms by B3LYP-D4 in C-PCM water, in PySCF, 2 runs (3 to 9 atoms): 17 to 30 s each on 4 vCPUs (AMD EPYC).", "vibrations by B3LYP-D4 in C-PCM water, in PySCF, 2 runs (3 to 9 atoms): 5 to 64 s each on 4 vCPUs (AMD EPYC, Intel Xeon).", "def2-TZVPD single points in PySCF, in four functionals in SMD water, and in ωB97M-V also in C-PCM and a vacuum, 8 runs (3 to 28 atoms): 11 to 1,233 s each on 4 vCPUs (AMD EPYC, Intel Xeon).", "def2-TZVPD single points in PySCF, with no result as it ran out of memory, 2 runs: 41 to 49 s each on 4 vCPUs (AMD EPYC, Intel Xeon).", "def2-TZVPD single points in PySCF, in four functionals in SMD water, and in ωB97M-V also in C-PCM and a vacuum, 8 runs (31 to 34 atoms): 718 to 1,255 s each on 8 vCPUs (AMD EPYC, Intel Xeon).", "vibrations by B3LYP-D4 in C-PCM water, in PySCF, 6 runs (25 to 31 atoms): 797 to 2,195 s each on 16 vCPUs (AMD EPYC, Intel Xeon).", "a search of outer waters by a learned potential (OrbMol-v2, with a cheap continuum), 9 runs (45 to 70 atoms): 668 to 1,774 s each on 32 vCPUs (AMD EPYC, Intel Xeon).", "relaxation with outer waters by B3LYP-D4 in C-PCM water, in PySCF, 11 runs (45 to 64 atoms): 525 to 1,263 s each on 16 vCPUs (AMD EPYC, Intel Xeon).", "a search of outer waters by a learned potential (OrbMol-v2, with a cheap continuum), with a closed-shell stand-in for the centre, 6 runs (61 to 70 atoms): 1,507 to 3,139 s each on 32 vCPUs (AMD EPYC, Intel Xeon).", "def2-TZVPD single points in PySCF, in three functionals in SMD water, 6 runs (61 to 70 atoms): 777 to 1,863 s each on 32 vCPUs (AMD EPYC, Intel Xeon).", "vibrations with outer waters by B3LYP-D4 in C-PCM water, in PySCF, 14 runs (45 to 70 atoms): 1,414 to 3,871 s each on 32 vCPUs (AMD EPYC, Intel Xeon).", "def2-TZVPD single points in PySCF, in three functionals in SMD water, 3 runs (45 atoms): 602 to 894 s each on 16 vCPUs (AMD EPYC).", "relaxation of the likeliest forms by B3LYP-D4 in C-PCM water, in PySCF, 4 runs (31 to 34 atoms): 931 to 3,604 s each on 16 vCPUs (AMD EPYC, Intel Xeon).", "vibrations by B3LYP-D4 in C-PCM water, in PySCF (34 atoms): 1,733 s on 32 vCPUs (AMD EPYC).", "relaxation with outer waters by B3LYP-D4 in C-PCM water, in PySCF, 4 runs (67 to 70 atoms): 715 to 1,010 s each on 32 vCPUs (AMD EPYC, Intel Xeon)."]}